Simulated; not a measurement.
{"formula": "SnNS", "space_group": "P2_1/c", "property": "Seebeck coefficient against doping and temperature", "of": {"carriers": "holes"}, "method": {"name": "Boltzmann equation at a constant relaxation time, on HSE06's bands with spin–orbit coupling, as our own script fitted them to its levels and r²SCAN's", "program": "The DFT code and BoltzTraP2 26.3.1", "known_error": "In our only tests with gaps over 1 eV in r²SCAN, on three oxides and TiCoSb, whose gaps reach 2.2 eV, it fell short of all 14 measured coefficients, typically by a third. Our checks add no k-points between the lines that a note describes, so a value can occasionally be off by several times what they show, above all where many bands cross near an edge, as in a supercell."}, "notes": ["Each mass is that of one parabolic band with as many holes and the same conductivity or Seebeck coefficient.", "While one sign of carrier conducts, the coefficient depends on how the relaxation time changes with energy, and not on its length. The second set of values has scattering in proportion to the density of states, which in doped crystals missed measurements by more, nearly always falling short, and sometimes had the wrong sign.", "The highest power factor is sought among the dopings of 10¹⁷ to 10²¹ per cm³ that give the coefficient the carriers' own sign, and leave the Fermi level within 0.5 eV of the gap.", "Doping only moves the Fermi level in the static crystal's bands, which is crude at 10²¹ per cm³. Phonon drag and polarons are left out, and whether the crystal can be so doped or so heated isn't calculated.", "The remaining notes are on the crystal's structure and ground state.", "The gap in r²SCAN+rVV10 is typically 20 to 30% too narrow, by our tests."], "caution": "Some of these results are doubtful; see the notes after them.", "values": {"net_doping_per_cm3": [1e+18, 1e+19, 1e+20, 1e+21], "seebeck_coefficient_microvolt_per_K": {"300 K": [533, 338, 158, 29], "600 K": [614, 416, 221, 63], "900 K": [662, 464, 268, 100]}, "seebeck_coefficient_with_scattering_by_density_of_states_microvolt_per_K": {"300 K": [452, 263, 126, -12], "600 K": [561, 364, 176, -1], "900 K": [606, 408, 212, 28]}, "seebeck_coefficient_by_axis_microvolt_per_K": {"best conducting": {"300 K": [526, 332, 154, null], "600 K": [610, 412, 217, 70], "900 K": [657, 458, 263, 106]}, "second": {"300 K": [543, 347, 162, null], "600 K": [620, 422, 226, 55], "900 K": [668, 470, 274, 93]}, "third": {"300 K": [null, null, null, null], "600 K": [null, null, null, null], "900 K": [null, null, null, null]}}, "conductivity_over_relaxation_time_1e18_per_ohm_m_s": {"300 K": [0.11, 1.1, 10, 72], "600 K": [0.098, 0.98, 9.6, 65], "900 K": [0.083, 0.83, 8.0, 57]}, "conductivity_over_relaxation_time_by_axis_1e18_per_ohm_m_s": {"best conducting": {"300 K": [0.17, 1.7, 17, 110], "600 K": [0.16, 1.6, 15, 99], "900 K": [0.13, 1.3, 12, 87]}, "second": {"300 K": [0.14, 1.4, 15, 110], "600 K": [0.14, 1.4, 14, 97], "900 K": [0.12, 1.2, 12, 83]}, "third": {"300 K": [null, null, null, null], "600 K": [null, null, null, null], "900 K": [null, null, null, null]}}, "undoped_seebeck_coefficient_microvolt_per_K": {"900 K": -21}, "undoped_seebeck_coefficient_with_scattering_by_density_of_states_microvolt_per_K": {"900 K": -125}, "undoped_seebeck_coefficient_by_axis_microvolt_per_K": {"best conducting": {"900 K": -68}, "second": {"900 K": null}, "third": {"900 K": null}}, "undoped_conductivity_over_relaxation_time_1e18_per_ohm_m_s": {"900 K": 0.00016}, "undoped_conductivity_over_relaxation_time_by_axis_1e18_per_ohm_m_s": {"best conducting": {"900 K": 0.00024}, "second": {"900 K": 0.00024}, "third": {"900 K": null}}, "undoped_carriers_of_each_sign_per_cm3": {"900 K": 960000000000000.0}, "fermi_level_below_the_valence_band_top_eV": {"300 K": [-0.08, -0.02, 0.06, 0.25], "600 K": [-0.24, -0.12, 0.02, 0.23], "900 K": [-0.41, -0.23, -0.05, 0.2]}, "conductivity_mass_in_electron_masses": {"300 K": [0.27, 0.27, 0.27, 0.39], "600 K": [0.29, 0.29, 0.29, 0.43], "900 K": [0.34, 0.34, 0.35, 0.5]}, "seebeck_mass_in_electron_masses": {"300 K": [1.4, 1.4, 1.4, 0.98], "600 K": [1.3, 1.3, 1.2, 1.1], "900 K": [1.2, 1.2, 1.2, 1.2]}, "highest_power_factor_over_relaxation_time_1e10_W_per_m_K2_s": {"300 K": 26, "600 K": 51, "900 K": 72}, "doping_at_that_power_factor_per_cm3": {"300 K": 1e+20, "600 K": 2e+20, "900 K": 3e+20}, "seebeck_coefficient_at_that_power_factor_microvolt_per_K": {"300 K": 149, "600 K": 168, "900 K": 173}, "gap_of_these_bands_eV": 1.89}, "structure": {"cell": {"a": 9.331, "b": 4.037, "c": 8.149, "beta": 102.59}, "sites": [["Sn", "4e", 0.1607, 0.2479, 0.1648], ["N", "4e", 0.514, 0.0841, 0.0539], ["S", "4e", 0.1194, 0.7498, 0.4046]], "relaxed_in": "r²SCAN+rVV10", "starting_structure": "a calculated one from the Alexandria database"}, "ground_state": {"method": "r²SCAN+rVV10", "program": "dft", "energy_above_hull_meV_per_atom": 65, "magnetic_order": "none"}, "notes_on_the_results": {"notes": ["The bands are r²SCAN's, corrected by a fit to HSE06's own levels at 48 k-points. Near the edges the fit misses a point that is left out of it by about 8 meV, on average.", "The bands have a gap of 1.89 eV, against a gap of 1.62 eV in r²SCAN with spin–orbit coupling.", "Within 0.3 eV of their top, the valence bands have maxima at a point near k = (0.23, 0, 0.23) (2 valleys) and at a point near k = (0.5, 0.39, 0) (2 valleys, 0.04 eV lower). Here k is in the reciprocal axes of the conventional cell. Valleys with a barrier of under 15 meV between them count as one. Where two bands cross, the interpolation can make the crossing look like a valley.", "The sums count the calculated bands' states within 1.2 eV of the band edges, with BoltzTraP2's limit on the Fermi function's argument (fd._FD_XMAX) set to 60. For the second set, our script finds the mean squared velocity at each energy in bins of 0.005 meV, on up to eight randomly shifted k-meshes.", "BoltzTraP2 interpolated the bands from 2,061 k-points that symmetry leaves distinct, and misses further points near the edges by about 2 meV. The crystal's lattice planes lie up to 9.1 Å apart, so each k-point near a band edge was put on a line of 16 across the zone, at right angles to those planes. As a check, the sums were repeated with lines of half as many, and with a Fourier series that is smoother from one line to the next, each time with other random shifts. That changes the given tables of Seebeck coefficients and conductivities by 5% or less, with a coefficient's size taken as at least 86 μV/K and at most 500. Any that it changes by over 5%, or doesn't give, is null, as is an axis's coefficient wherever its conductivity is. So is any mass or power factor that rests on one, or itself changes by over 10%, or whose best doping isn't settled. The values along an axis are null wherever it conducts under 2% as well as the best, since the fit's errors of a few meV can exceed the bands' own dispersion along it.", "The undoped values hang on the gap, and the coefficient above all on the assumption that electrons and holes have the same relaxation time. At 900 K they hold only for a perfect crystal, since a real one's defects can outnumber so few carriers. At 300 and 600 K so few carriers cross the gap that they aren't given.", "The values without an axis are for grains of all orientations side by side. In so low a symmetry the axes are the conductivity's principal ones, which are found anew at each doping and temperature. It can conduct under 5% as well along the third as it does at best, so the coefficient there is of little use."]}, "run_times": {"this_property": ["r²SCAN single point, 2 runs (12 atoms): 11 s (36 k-points) and 16 s (120 k-points) on 4 vCPUs (AMD EPYC).", "r²SCAN single point with band energies (12 atoms, 36 k-points, bands at 94 k-points): 16 s on 16 vCPUs (AMD EPYC).", "r²SCAN single point with band energies, 3 runs (12 atoms, 36 k-points): from 13 s (bands at 11 k-points) to 17 s (bands at 33 k-points) on 4 vCPUs (AMD EPYC), summing to 45 s.", "r²SCAN+SOC single point with band energies, 11 runs (12 atoms, 36 k-points): from 13 s (bands at 8 k-points) to 77 s (bands at 134 k-points) on 16 vCPUs, summing to 6.1 min.", "Gaussian-process model of a hybrid's correction to the bands, 3 runs: 3 to 4 s each on 4 vCPUs (AMD EPYC), summing to 10 s.", "HSE06+SOC single point with band energies, 2 runs (12 atoms, 12 k-points, light settings): 76 s (bands at 18 k-points) and 4.7 min (bands at 22 k-points) on 16 vCPUs.", "r²SCAN+SOC single point with band energies, 10 runs (12 atoms, 36 k-points): from 43 s to 1.9 min (both of those: bands at 134 k-points) on 16 vCPUs (Intel Xeon), summing to 15 min.", "BoltzTraP2, band interpolation and Boltzmann transport, 3 runs (12 atoms, 8 bands): from 48 s to 1.7 min (both of those: 2,061 irreducible k-points) on 4 vCPUs (AMD EPYC), summing to 3.5 min.", "BoltzTraP2, band interpolation and search for valleys (12 atoms, 8 bands, 729 irreducible k-points): 22 s on 4 vCPUs (AMD EPYC).", "Together these used 7.6 vCPU-hours."]}}